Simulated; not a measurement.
{"step": "CH3OH* → CH2OH* + H*", "covered_by": "N(CH3)2*, 4 in the cell, or 3.6 a nm²", "face": "Mo(321)", "about": "Part of a network of reactions for the thermal atomic layer deposition of Mo on itself. The slab was cut from the crystal at rev-vdW-DF2's lattice (a = 3.149 Å), and is 8.2 Å thick, with its lowest 45% of atoms held. It has narrow (110) terraces, between close-packed steps. In rev-vdW-DF2's tests of this slab with Cl, CO and an adatom, a finer k-mesh than the energies' moved an energy of adsorption by up to 0.02 eV (0.9%), a wider cell (where the site was the same) by 0.010 eV (0.5%), and more held layers by 0.007 eV (0.4%), where the percentages are of those energies' mean size.", "method": "Plane-wave PAW DFT in our DFT code. rev-vdW-DF2 made the structures and vibrations, from starts that learned potentials proposed, and r²SCAN+rVV10, optB88-vdW and RPBE are single points on those structures. optB88-vdW is close kin to rev-vdW-DF2, so their agreement shows little. RPBE has no dispersion, so it binds large fragments too weakly, to the slab and to each other. A star marks what is adsorbed. Energies are electronic, with no zero-point energy unless they say so. PET-MAD ran with D3 dispersion. The slab is Mo66, with its lowest 30 atoms held, in a cell of 1.11 nm² by 25 Å, with a dipole correction. Its k-mesh is 2×2 shifted for structures and 3×3 for energies, which are extrapolated from a Gaussian smearing of 0.2 eV. Each energy had a search for lower electronic states. rev-vdW-DF2's also tested for a magnet, and the other methods have spin only where it found one. In a bond or a structure the slab's atoms are marked (s) and the layer's (l), and z is from the slab's highest atom under the layer alone. Atoms count as bonded within 1.22 times the sum of their covalent radii plus 0.1 Å, and hollows of different stacking aren't told apart. Wavenumbers are with the slab held still, so by the reduced mass the stretch of a bond to one of its atoms is too low, by up to about half where that atom is much the lighter. The layer is held still too, so the stretch of a heavy atom's bond to one of its light atoms can be several times too low. The layer's copies are spectators, and whatever the equation names is added to them. Every structure has that same count, which stay whole on the slab but are arranged anew, and its energy is taken against the layer alone, as its own search arranged it, which needn't be the lowest way. What is added can squeeze the spectators into the rest of a small cell, which can cost more than on a wide face at this coverage. Only a metal atom that is added, bare or in a complex, may bond to spectators, and not if one of its ligands is their like. Any other bond to one counts as another species, and so as another step. Whether such a layer would form, or last at a process's temperature, isn't tested here. Each reactant and product is at its lowest found, in a cell of its own with the whole layer.", "the_layer_alone_in_rev-vdW-DF2": {"copies_by_their_bonds": {"N to 2 Mo": 4}}, "search": "The learned potential PET-MAD began 18 scans and 40 guesses with the bonds half made, tried tops in 112 further arrangements of the spectators, and refined the lowest. DFT tried 3 of its lowest paths, and a lower one may exist. Moves between sites, of the spectators too, are taken to be faster than the step.", "known_errors": ["Against 15 barriers of small molecules on Ru, Rh, Ir and NiAl, derived from measurements (three are those of functionals that match molecular beams, one of them RPBE), the mean absolute error was 0.41 eV (46% of the mean size) in rev-vdW-DF2, 0.50 (55%) in r²SCAN+rVV10, 0.35 (39%) in optB88-vdW and 0.16 (18%) in RPBE. On average rev-vdW-DF2 put the 7 from the gas 0.56 eV (77%) too low, the 5 splittings on the surface 0.29 eV (31%) too low and the 3 recombinations 0.28 eV (22%) too high. In rev-vdW-DF2, 29 differences between them of over 0.2 eV (0.87 on average) were 58% off, and 86% had the right sign. So rev-vdW-DF2 missed our pass mark (0.2 eV and 25%, with differences under 50% off and 85% right in sign). RPBE met it. Trends between faces are barely tested. No measured case had a halogen, a precursor or a large ligand, or was on Mo or a silicide.", "That check is of clean faces. Among spectators only two values were checked, water's binding among O on Ru and CO's barrier to burning among O on Rh (with 0.44 of a layer, against the measured 0.5), and the mean absolute error was 0.18 eV (20% of the mean size) in rev-vdW-DF2, 0.33 (37%) in r²SCAN+rVV10, 0.18 (21%) in optB88-vdW and 0.27 (30%) in RPBE. These are too few for a pass.", "A lower arrangement may exist. A fragment that is no step's reactant has seldom had such a start.", "Of 161 random states and tops on covered faces, a search twice as long from another seed found one lower by over 0.1 eV for 29 (18%), by 1.12 eV at most, and only a higher one for 25. It found one for 1 of the 2 that had none.", "In 14 random cases with no spin in the narrower cells, VASP's r²SCAN+rVV10 gave the saddles' heights over their two ends within 0.008 eV of this program's on average (1.0% of their mean size), and 0.04 eV at worst."], "outcome": "The top is a saddle that was converged on DFT's forces, with a negative curvature along its mode. DFT relaxations from its two sides gave the structures before and after it. Those could stop at 0.05 eV/Å, so either may be a shelf and no true minimum.", "top_above_the_reactants_eV": {"covered": {"rev-vdW-DF2": 0.82, "r²SCAN+rVV10": 0.88, "optB88-vdW": 0.91, "RPBE": 0.96, "range": "0.14 eV, 16% of their mean size (0.09 eV without RPBE)"}, "clean": {"rev-vdW-DF2": 0.67, "r²SCAN+rVV10": 0.69, "optB88-vdW": 0.75, "RPBE": 0.83}}, "top_above_the_free_molecule_eV": {"covered": {"rev-vdW-DF2": 0.45, "r²SCAN+rVV10": 0.37, "optB88-vdW": 0.49, "RPBE": 1.63, "range": "1.26 eV, 171% of their mean size (0.12 eV without RPBE)", "signs": "agree"}, "clean": {"rev-vdW-DF2": -0.37, "r²SCAN+rVV10": -0.5, "optB88-vdW": -0.3, "RPBE": 0.38}}, "top_above_the_products_eV": {"covered": {"rev-vdW-DF2": 1.04, "r²SCAN+rVV10": 1.26, "optB88-vdW": 1.02, "RPBE": 0.94, "range": "0.32 eV, 30% of their mean size (0.24 eV without RPBE)"}, "clean": {"rev-vdW-DF2": 1.27, "r²SCAN+rVV10": 1.43, "optB88-vdW": 1.32, "RPBE": 1.37}}, "reaction_energy_eV": {"covered": {"rev-vdW-DF2": -0.23, "r²SCAN+rVV10": -0.38, "optB88-vdW": -0.11, "RPBE": 0.02, "range": "0.40 eV, 216% of their mean size (0.27 eV without RPBE)", "signs": "too near zero to tell"}, "clean": {"rev-vdW-DF2": -0.6, "r²SCAN+rVV10": -0.74, "optB88-vdW": -0.57, "RPBE": -0.54}}, "rise_of_the_top_from_the_clean_face_eV": {"rev-vdW-DF2": 0.83, "r²SCAN+rVV10": 0.88, "optB88-vdW": 0.79, "RPBE": 1.25, "range": "0.46 eV, 49% of their mean size (0.09 eV without RPBE)", "signs": "agree"}, "rates": {"about": "By transition-state theory, at kT/h over the highest in free energy of the top and the two sides, with no tunnelling, diffusion or count of equivalent paths. Where two fragments meet, a constant is per site, and is to be multiplied by both coverages. The adsorbate's atoms vibrate harmonically on a rigid slab, with imaginary modes and those under 50 cm⁻¹ raised to that, which understates the entropy of what is loosely bound. They leave out the layer's own vibrations and the entropy of its arrangements.", "°C": [200, 300, 400], "forward": {"rev-vdW-DF2_zero_point_change_to_the_top_eV": -0.16, "rev-vdW-DF2_prefactor_over_the_top_at_300_°C_per_s": "2.4e+12", "log10_rate_constant_per_s": {"rev-vdW-DF2": [5.4, 6.6, 7.5], "r²SCAN+rVV10": [4.7, 6.1, 7.1], "optB88-vdW": [4.4, 5.8, 6.8], "RPBE": [3.8, 5.3, 6.4], "range": [1.6, 1.3, 1.1], "range_without_RPBE": [1.0, 0.8, 0.7]}}, "backward": {"rev-vdW-DF2_zero_point_change_to_the_top_eV": -0.03, "rev-vdW-DF2_prefactor_over_the_top_at_300_°C_per_s": "6.0e+12", "log10_rate_constant_per_s": {"rev-vdW-DF2": [2.0, 3.9, 5.3], "r²SCAN+rVV10": [-0.3, 2.0, 3.7], "optB88-vdW": [2.2, 4.1, 5.4], "RPBE": [3.0, 4.8, 6.0], "range": [3.3, 2.8, 2.3], "range_without_RPBE": [2.5, 2.1, 1.7]}}, "from_the_gas": {"about": "Of an ideal gas that is trapped at every collision, and then either leaves or takes this step, on 15 sites a nm². It assumes a free way to where the path begins, which may be a ready hole in the layer, so the real chance may be orders of magnitude lower.", "collisions_per_site_and_s_at_10_Pa": [14000.0, 13000.0, 12000.0], "log10_chance_per_collision_if_the_way_in_is_free": {"rev-vdW-DF2": [-8.3, -7.6, -7.0], "r²SCAN+rVV10": [-7.4, -6.8, -6.4], "optB88-vdW": [-8.6, -7.8, -7.2], "RPBE": [-20.8, -17.9, -15.8], "range": [13.4, 11.1, 9.4], "range_without_RPBE": [1.2, 1.0, 0.8]}}}, "in_rev-vdW-DF2": {"apart": {"CH3OH*": "O to 1 Mo", "CH2OH*": "C to 2 Mo; O to 1 Mo", "H*": "H to 2 Mo"}, "along_the_path": {"before": {"eV_against_the_top_on_the_structures_mesh": -0.82, "parting_C1–H3_Å": 1.11, "bonded": "O to 1 Mo"}, "top": {"eV_against_the_top_on_the_structures_mesh": 0.0, "parting_C1–H3_Å": 1.53, "bonded": "C to 1 Mo; H to 2 Mo; O to 1 Mo"}, "after": {"eV_against_the_top_on_the_structures_mesh": -0.92, "parting_C1–H3_Å": 2.81, "bonded": "C to 1 Mo; H to 3 Mo; O to 1 Mo"}}, "at_the_top": {"bonds_to_the_slab_Å": {"C1–Mo(s)": [2.42], "H3–Mo(s)": [1.79, 2.06], "O5–Mo(s)": [2.36]}, "own_bonds_Å": {"C1–H2": 1.1, "C1–H4": 1.1, "C1–O5": 1.44, "O5–H6": 1.0}, "bader_charge_e": -0.49, "bader_charges_e": {"C1": 0.2, "H2": 0.05, "H3": -0.18, "H4": 0.01, "O5": -1.08, "H6": 0.5}, "work_function_eV": {"the_layer_alone": 3.26, "with_it": 3.22}, "wavenumbers_cm-1": "851i 149 163 249 291 379 473 724 752 888 1038 1133 1288 1380 1706 2867 2972 3195", "to_the_nearest_spectators_Å": ["H4–H(l) 2.03", "H6–H(l) 2.30", "O5–H(l) 2.40"], "structure_Å": "C1 0.00 0.00 1.19; H2 -0.66 -0.83 0.89; H3 1.23 0.75 0.66; H4 0.45 -0.21 2.18; O5 -0.85 1.16 1.27; H6 -0.26 1.94 1.48; Mo(s) 1.18 -0.08 -0.92; Mo(s) 2.26 2.35 -0.13; Mo(s) -0.84 1.84 -0.99; H(l) 2.39 0.28 2.47; H(l) -0.32 3.64 3.02; H(l) -3.19 0.88 1.75"}}, "notes": ["In RPBE the reactant lies above the free molecule at this structure, so barriers and rates from that state mean little there."], "run_times": ["a search for a fragment's layers with the learned potential PET-MAD (156 atoms): 4,475 s on 16 vCPUs (AMD EPYC).", "anneals by molecular dynamics, and relaxations with a learned potential, and not DFT (102 atoms): 119 s on one shared H100.", "relaxations with a learned potential, and not DFT (102 atoms): 2 s on one shared H100.", "rev-vdW-DF2 relaxation of a slab in our DFT code, 4 runs (102 atoms): 130 to 244 s each on 16 vCPUs (AMD EPYC, Intel Xeon).", "rev-vdW-DF2 single point on a slab in our DFT code, with a search for lower electronic states, 3 runs (102 to 108 atoms): 28 to 539 s each on 16 vCPUs (AMD EPYC, Intel Xeon).", "a search for a fragment's poses with the learned potential PET-MAD (72 atoms): 202 s on 16 vCPUs (Intel Xeon).", "a search for a step's saddles with the learned potential PET-MAD, 2 runs (72 to 108 atoms): 658 to 2,642 s each on 16 vCPUs (AMD EPYC, Intel Xeon).", "a search for a fragment's poses among spectators with the learned potential PET-MAD (108 atoms): 658 s on 16 vCPUs (Intel Xeon).", "rev-vdW-DF2 search for a saddle and its ends in our DFT code, with the learned potential PET-MAD choosing the steps (108 atoms): 1,258 s on 16 vCPUs (Intel Xeon).", "r²SCAN+rVV10 single point on a slab in our DFT code, with a search for lower electronic states, 2 runs (102 to 108 atoms): 228 to 371 s each on 16 vCPUs (AMD EPYC, Intel Xeon).", "optB88-vdW single point on a slab in our DFT code, with a search for lower electronic states, 2 runs (102 to 108 atoms): 95 to 167 s each on 16 vCPUs (AMD EPYC, Intel Xeon).", "RPBE single point on a slab in our DFT code, with a search for lower electronic states, 2 runs (102 to 108 atoms): 79 to 81 s each on 16 vCPUs (AMD EPYC, Intel Xeon).", "rev-vdW-DF2 force constants of an adsorbate by finite differences in our DFT code (108 atoms): 537 s on 16 vCPUs (AMD EPYC)."]}